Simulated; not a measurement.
{"formula": "HoPt2", "space_group": "Fd-3m", "property": "surface energy and work function", "of": {"face": "(1 1 0)", "termination": "half a plane of Pt, with HoPt at 1.35 Å beneath it as cut"}, "method": {"name": "r²SCAN on a slab", "program": "our DFT code", "known_error": "In our r²SCAN tests, work functions were 0.2 eV too low on average and up to 0.7 (37 faces of 16 crystals), and five elements' mean surface energies within 21% of measurement; compounds' are untested."}, "notes": ["The surface stress is rough: in our test on one face of a metal, it went from 0.8 to 1.9 N/m with the mesh and the thickness.", "The cut leaves half of one plane on each side, and a face that ends in a whole plane can have very different values.", "The cut breaks 34.2 Ho–Pt (3.16 Å), 14.6 Pt–Pt (2.69 Å) and 4.9 Ho–Ho (3.30 Å) bonds per nm², for the two new faces together.", "The slab is bare and stoichiometric. A learned potential (PET-OMat) chose its cut and starting positions, from which r²SCAN relaxed it. A reconstruction may have been missed, and no other thickness was tried.", "The values leave out spin–orbit coupling.", "The remaining notes are on the crystal's structure and ground state.", "A real form can lie above another if it is made at high pressure or temperature. DFT can also misrank two forms, as r²SCAN puts rutile above anatase, and hcp Co above bcc.", "Ho is calculated as trivalent, with its 4f electrons held in the core, so their moment and levels are left out. Its PAW file is pslibrary's, regenerated with an added f projector that was set by agreement with VASP.", "The ground state's values with spin–orbit coupling are our DFT code's without it, plus the changes that VASP finds in r²SCAN, since our DFT code can't add it with our PAW files that hold 4f electrons in the core."], "structure": {"origin_choice": 2, "cell": {"a": 7.614}, "sites": [["Ho", "8a", 0.125, 0.125, 0.125], ["Pt", "16d", 0.5, 0.5, 0.5]], "relaxed_in": "r²SCAN", "starting_structure": "a measured one from the Crystallography Open Database", "slab": {"atoms": 30, "thickness_A": 13.5, "surface_cell": {"a": 5.38, "b": 7.61, "gamma": 90.0}}}, "values": {"surface_energy_J_per_m2": 1.53, "work_function_eV": 4.08, "tensile_surface_stress_averaged_over_directions_N_per_m": 0.4, "outer_atoms_move_out_from_slab_middle_A": {"Pt": -0.21}}, "ground_state": {"method": "r²SCAN", "program": "our DFT code", "energy_above_hull_meV_per_atom": 61, "magnetic_order_without_4f_moments": "none"}, "notes_on_the_results": {"notes": ["Another cut of this face gives 1.6 J/m², as the mean of its two sides.", "The remaining notes are on the crystal's structure and ground state.", "The crystal lies 61 meV per atom above another structure of this formula, one built by analogy in space group Cmcm."]}, "run_times": {"this_property": ["The learned potential PET-OMat, first guess at the structure, which DFT may not use (6 atoms): 6 s on 4 vCPUs (AMD EPYC).", "The learned potential PET-OMat, screening and relaxations of candidate slabs, 3 runs (at most 112 atoms): from 64 s (1 face) to 4.8 min (7 faces) on 16 vCPUs, summing to 7.8 min.", "Our DFT code, r²SCAN relaxation in a fixed cell, 6 runs (cell with vacuum): from 32 s (24 atoms, 49 k-points, 5 steps) to 4.9 min (48 atoms, 28 k-points, 9 steps) on 16 vCPUs (Intel Xeon), summing to 11 min.", "Our DFT code, r²SCAN single point, 8 runs: from 33 s (12 atoms, 1,152 k-points) to 4.7 min (48 atoms, 66 k-points, cell with vacuum) on 16 vCPUs (Intel Xeon), summing to 14 min.", "Our DFT code, r²SCAN single point, 2 runs (6 atoms): 62 s (1,815 k-points) and 3.7 min (2,200 k-points) on 4 vCPUs (Intel Xeon).", "Together these used 9.1 vCPU-hours.", "These runs were for 6 cuts of its faces together."]}}